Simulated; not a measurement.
{"formula": "KGaPH", "space_group": "P3m1", "property": "effective masses", "method": {"name": "r²SCAN without spin–orbit coupling or phonons, as the bare bands' conductivity masses, averaged over each edge's carriers at 300 K", "program": "The DFT code and BoltzTraP2 26.3.1", "known_error": "In our tests against HSE06 with spin–orbit coupling, r²SCAN's mean masses were 8% off for the electrons of 12 semiconductors and 13% off for the holes of nine, which were mostly too light."}, "notes": ["A carrier's mass is the harmonic mean over directions.", "The distance to the next band is the least at one k-point, among the states within 0.1 eV of the edge.", "Spin–orbit coupling splits a degenerate valence top, and can make the holes' density-of-states mass lighter.", "The remaining notes are on the crystal's structure and ground state.", "The gap in r²SCAN is typically 20 to 30% too narrow, by our tests."], "structure": {"cell": {"a": 3.924, "c": 5.964}, "sites": [["K", "1a", 0, 0, 0], ["Ga", "1b", "1/3", "2/3", 0.4728], ["P", "1c", "2/3", "1/3", 0.6003], ["H", "1b", "1/3", "2/3", 0.1992]], "relaxed_in": "r²SCAN", "starting_structure": "a calculated one, made by putting other elements into a structure from the Materials Project or the Crystallography Open Database and relaxing it with the learned potential PET-OMat"}, "values": {"electron_mass_mₑ": 0.18, "electron_masses_by_direction_mₑ": {"in the ab plane": 0.13, "along c": 0.61}, "electron_density_of_states_mass_mₑ": 0.21, "effective_density_of_conduction_states_at_300_K_per_cm3": 2.4e+18, "conduction_bottom_at": "A", "distance_to_the_next_conduction_band_eV": 1.69, "hole_mass_mₑ": 0.67, "hole_masses_by_direction_mₑ": {"in the ab plane": 0.49, "along c": 2.7}, "hole_density_of_states_mass_mₑ": 2.5, "effective_density_of_valence_states_at_300_K_per_cm3": 1e+20, "valence_top_at": "A", "distance_to_the_next_valence_band_eV": 0.0}, "ground_state": {"method": "r²SCAN", "program": "dft", "energy_above_hull_meV_per_atom": 0, "magnetic_order": "none"}, "notes_on_the_results": {"notes": ["Two bands meet at the valence top, to within 5 meV."]}, "run_times": {"this_property": ["r²SCAN single point with band energies, 6 runs (4 atoms, 144 k-points): from 5 s (bands at 1 k-point) to 11 s (bands at 261 k-points) on 4 vCPUs, summing to 48 s.", "BoltzTraP2, band interpolation and Boltzmann transport (4 atoms, 4 bands, 560 irreducible k-points): 12 s on 4 vCPUs (AMD EPYC).", "Together these used 4.0 vCPU-minutes."]}}